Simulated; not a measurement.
{"material": "GaN with Sc on 50% of the cation sites, with the dopants filling adjacent basal planes in turn, stress-free", "series": ["GaN with 24 Sc on cation sites, in a cell of 48 formula units, stress-free: the dopants' arrangement changes", "GaN with n Sc on cation sites, in a cell of 48 formula units, with the dopants filling adjacent basal planes in turn, stress-free: the number n changes"], "method": "Plane-wave PAW DFT in our DFT code, with static nuclei, in a neutral periodic cell of 48 formula units, Ga24Sc24N48. Structures were searched with the learned potential PET-MAD, which also proposed the steps, and relaxed on r²SCAN+rVV10's forces at the k-point (¼, ¼, ¼). Values in r²SCAN, PBEsol and LDA are each relaxed again in that functional, on its own lattice, and HSE06's are single points on the r²SCAN+rVV10 structures. Energies, gaps and charges are taken on four k-points that include Γ, after a search for lower electronic states, which also tries spin in the main method, and in the others if the gap is narrow. A gap is between the last filled and the first empty level there, a defect's included. The smooth cutoff is centred at 570 eV, or 510 eV in HSE06. The cell's size and c/a are free, and it keeps its hexagonal shape. Coordinations are Hoppe's effective ones, with their weighted bond lengths. The dopants' and vacancies' sites aren't searched again in the reversed state, so it can differ in energy. Uniform reversal is a climbing elastic band on which the columns of atoms along c are held in step. The atoms are otherwise free. A barrier is its top over the starting state. That top wasn't tested for a second unstable direction, so a lower way may lie beside it. The polarisation is half the charge that a reversal moves along c, by Berry phases. Those phases, and the images' and the reversed state's energies, are at (¼, ¼, ¼). The steepest slope is the field along c at which the band's own path would run downhill throughout. Nothing is relaxed in a field, so it only estimates the intrinsic coercive field. Real films switch by nuclei and moving walls, at lower fields. The free path holds no atoms, and its barrier depends on the cell's size. It was searched with PET-MAD, on which its way between the saddles rests. The other methods have only the saddle that is highest in the main one.", "known_errors": ["The checks against measurements give mean differences, for r²SCAN+rVV10 unless another method is named. Our marks were set beforehand. A value's is in brackets, and changes between compositions or stresses have to be within 50% of their size, with 80% going the right way.", "The polarisation, against the remanent one of AlScN, AlBN, AlYN, AlGdN, GaScN and ZnMgO films: 7% off on 15 values (mark 10%); the changes are 37% off; 6 of 6 go the right way. This met our marks.", "The steepest slope of a uniform reversal's energy against its polarisation, in stress-free cells, against alloy films' coercive fields: 4.0 times as large on 9 values (mark 50%). This missed our marks. In clamped AlScN it's 6 times. Films switch by nuclei and moving walls.", "That slope's relative changes, against those of coercive fields: the changes are 39% off; 12 of 14 go the right way. This met our marks.", "Barriers have no measured values. Other dopants weren't checked, nor the effects of vacancies.", "VASP's r²SCAN+rVV10 differs by 1% on 6 barriers (of 228 meV per formula unit on average).", "In undoped crystals, on 24 barriers (of 409 meV per formula unit on average), the differences from the RPA are 3% for r²SCAN+rVV10, 4% for r²SCAN, 8% for PBEsol, 4% for LDA and 2% for HSE06.", "The free path is searched twice, the second time harder, and the lower sound one is kept. ", "Our DFT code warns that the Berry phases' mesh is coarse, but 2×2×4 k-points changed 7 polarisations by 0.2% at most.", "Another quasi-random arrangement of the dopants changed 12 uniform barriers by 4% on average, and 19 meV per formula unit at most."], "starting_state": {"r²SCAN+rVV10": {"a_A": 3.336, "c_A": 5.309, "c_over_a": 1.591, "mean_u": 0.3834, "least_and_most_buckling_of_a_column_A": [0.62, 0.62], "volume_per_cation_site_A3": 25.59, "by_element": {"Sc": {"coordination": 4.0, "bond_A": 2.059, "bader_charge_e": 1.86}, "Ga": {"coordination": 4.0, "bond_A": 1.99, "bader_charge_e": 1.63}, "N": {"coordination": 4.0, "bond_A": 2.023, "bader_charge_e": -1.75}}}, "gap_eV": {"r²SCAN+rVV10": 2.83, "HSE06": 3.59}}, "uniform_reversal": {"by the layered hexagonal structure": {"motion": "Each buckled layer flattens, and buckles the other way.", "barrier_meV_per_formula_unit": {"r²SCAN+rVV10": 99.7, "r²SCAN": 111.7, "PBEsol": 87.9, "LDA": 82.5, "HSE06": 111.9}, "polarisation_uC_per_cm2": {"r²SCAN+rVV10": 114.5, "r²SCAN": 114.3, "PBEsol": 114.3, "LDA": 116.5}, "steepest_slope_as_a_field_there_and_back_MV_per_cm": {"r²SCAN+rVV10": [16.0, 16.0], "r²SCAN": [17.8, 17.8], "PBEsol": [14.1, 14.1], "LDA": [13.7, 13.7]}, "reversed_state's_energy_meV_per_formula_unit": {"r²SCAN+rVV10": 0.0, "r²SCAN": 0.0, "PBEsol": 0.0, "LDA": 0.0}, "r²SCAN+rVV10": {"anions'_mean_travel_against_the_cations_A": 1.238, "effective_charge_of_an_anion_over_that_travel_e": -2.95, "images": {"charge_switched_uC_per_cm2": [0.0, 6.5, 15.7, 28.5, 46.6, 67.3, 115.4, 162.0, 182.4, 200.6, 213.2, 222.4, 229.0], "energy_meV_per_formula_unit": [0.0, 10.2, 33.6, 63.0, 89.5, 99.0, 81.3, 99.0, 89.4, 62.8, 33.7, 10.2, 0.0], "largest_force_left_eV_per_A": 0.05}}, "top": {"r²SCAN+rVV10": {"a_A": 3.518, "c_A": 4.571, "c_over_a": 1.299, "mean_u": 0.4594, "least_and_most_buckling_of_a_column_A": [0.18, 0.19], "volume_per_cation_site_A3": 24.5, "by_element": {"Sc": {"coordination": 4.3, "bond_A": 2.08, "bader_charge_e": 1.88}, "Ga": {"coordination": 4.3, "bond_A": 2.049, "bader_charge_e": 1.65}, "N": {"coordination": 4.3, "bond_A": 2.065, "bader_charge_e": -1.76}}}, "gap_eV": {"r²SCAN+rVV10": 2.07, "HSE06": 2.81}}}}, "lowest_free_path_found": {"search": "PET-MAD relaxed 10 paths, towards 1 reversed state. The one that was kept, by its r²SCAN+rVV10 top, began as the route by the layered hexagonal structure, taken by single columns. It has 22 high summits in PET-MAD, of which r²SCAN+rVV10 refined 2.", "barrier_meV_per_formula_unit": {"r²SCAN+rVV10": 77.1, "r²SCAN": 72.2, "PBEsol": 69.6, "LDA": 74.6, "HSE06": 69.4}, "r²SCAN+rVV10": {"barrier_eV_per_cell": 3.7, "barrier_over_the_lowest_uniform_one": 0.77, "columns_at_the_top": {"under a fifth of the way": 17, "on their way": 1, "over four fifths of the way": 6}}, "top": {"r²SCAN+rVV10": {"a_A": 3.346, "c_A": 5.387, "c_over_a": 1.61, "mean_u": 0.4424, "least_and_most_buckling_of_a_column_A": [-0.65, 0.66], "volume_per_cation_site_A3": 26.12, "by_element": {"Sc": {"coordination": 3.9, "bond_A": 2.055, "bader_charge_e": 1.87}, "Ga": {"coordination": 3.9, "bond_A": 1.988, "bader_charge_e": 1.63}, "N": {"coordination": 3.9, "bond_A": 2.02, "bader_charge_e": -1.75}}}, "gap_eV": {"r²SCAN+rVV10": 2.5, "HSE06": 3.29}}}, "changes": {"from": "GaN with Sc on 50% of the cation sites, stress-free", "the barrier to uniform reversal by the layered hexagonal structure, in meV per formula unit": {"r²SCAN+rVV10": 20.9, "r²SCAN": 21.1, "PBEsol": 23.6, "LDA": 24.9, "HSE06": 24.0, "methods_agree_on_the_sign": "yes"}, "the barrier on the lowest free path found, in meV per formula unit": {"r²SCAN+rVV10": 23.4, "PBEsol": 20.9, "HSE06": 12.6, "methods_agree_on_the_sign": "yes among these, but there is no value in r²SCAN and LDA", "note": "The other case's record lists a doubt on this."}, "the polarisation that reverses by the layered hexagonal structure, in μC/cm²": {"r²SCAN+rVV10": 13.6, "r²SCAN": 11.3, "PBEsol": 13.0, "LDA": 16.9, "methods_agree_on_the_sign": "yes"}}, "r²SCAN+rVV10_structure_at_the_top_by_the_layered_hexagonal_structure": {"cell_A": [[10.554, 0.0, 0.0], [0.0, 12.187, 0.0], [0.0, 0.0, 9.142]], "fractional_positions": {"Sc": "0.0000 0.0000 0.9694; 0.1667 0.2500 0.9694; 0.9999 0.1667 0.2349; 0.1666 0.4167 0.2349; 0.0000 0.5000 0.9694; 0.1667 0.7500 0.9694; 0.9999 0.6667 0.2349; 0.1666 0.9167 0.2349; 0.3333 0.0000 0.9694; 0.5000 0.2500 0.9694; 0.3333 0.1667 0.2349; 0.4999 0.4167 0.2349; 0.3333 0.5000 0.9694; 0.5000 0.7500 0.9694; 0.3333 0.6667 0.2349; 0.4999 0.9167 0.2349; 0.6667 0.0000 0.9694; 0.8333 0.2500 0.9694; 0.6666 0.1667 0.2349; 0.8333 0.4167 0.2349; 0.6667 0.5000 0.9694; 0.8333 0.7500 0.9694; 0.6666 0.6667 0.2349; 0.8333 0.9167 0.2349", "Ga": "0.0001 0.0000 0.4881; 0.1668 0.2500 0.4881; 0.0000 0.1667 0.7316; 0.1666 0.4167 0.7316; 0.0001 0.5000 0.4881; 0.1668 0.7500 0.4881; 0.0000 0.6667 0.7316; 0.1666 0.9167 0.7316; 0.3334 0.0000 0.4881; 0.5001 0.2500 0.4881; 0.3333 0.1667 0.7316; 0.5000 0.4167 0.7316; 0.3334 0.5000 0.4881; 0.5001 0.7500 0.4881; 0.3333 0.6667 0.7316; 0.5000 0.9167 0.7316; 0.6668 0.0000 0.4881; 0.8334 0.2500 0.4881; 0.6666 0.1667 0.7316; 0.8333 0.4167 0.7316; 0.6668 0.5000 0.4881; 0.8334 0.7500 0.4881; 0.6666 0.6667 0.7316; 0.8333 0.9167 0.7316", "N": "0.0000 0.0000 0.2077; 0.1666 0.2500 0.2077; 0.0001 0.1667 0.4719; 0.1668 0.4167 0.4719; 0.0000 0.0000 0.7093; 0.1666 0.2500 0.7093; 0.9999 0.1667 0.9539; 0.1666 0.4167 0.9539; 0.0000 0.5000 0.2077; 0.1666 0.7500 0.2077; 0.0001 0.6667 0.4719; 0.1668 0.9167 0.4719; 0.0000 0.5000 0.7093; 0.1666 0.7500 0.7093; 0.9999 0.6667 0.9539; 0.1666 0.9167 0.9539; 0.3333 0.0000 0.2077; 0.5000 0.2500 0.2077; 0.3334 0.1667 0.4719; 0.5001 0.4167 0.4719; 0.3333 0.0000 0.7093; 0.5000 0.2500 0.7093; 0.3333 0.1667 0.9539; 0.4999 0.4167 0.9539; 0.3333 0.5000 0.2077; 0.5000 0.7500 0.2077; 0.3334 0.6667 0.4719; 0.5001 0.9167 0.4719; 0.3333 0.5000 0.7093; 0.5000 0.7500 0.7093; 0.3333 0.6667 0.9539; 0.4999 0.9167 0.9539; 0.6666 0.0000 0.2077; 0.8333 0.2500 0.2077; 0.6668 0.1667 0.4719; 0.8334 0.4167 0.4719; 0.6666 0.0000 0.7093; 0.8333 0.2500 0.7093; 0.6666 0.1667 0.9539; 0.8333 0.4167 0.9539; 0.6666 0.5000 0.2077; 0.8333 0.7500 0.2077; 0.6668 0.6667 0.4719; 0.8334 0.9167 0.4719; 0.6666 0.5000 0.7093; 0.8333 0.7500 0.7093; 0.6666 0.6667 0.9539; 0.8333 0.9167 0.9539"}}, "run_times": ["one route's r²SCAN+rVV10 relaxations and elastic bands in our DFT code, with starts and steps from PET-MAD (96 atoms): 1,531 s on 8 vCPUs (Intel Xeon).", "a search for paths with PET-MAD, and its r²SCAN+rVV10 saddles in our DFT code, 2 runs (96 atoms): 3,142 to 3,446 s each on 16 vCPUs (AMD EPYC, Intel Xeon).", "r²SCAN+rVV10 single points in our DFT code, with a search for lower electronic states and Bader charges (96 atoms): 2,168 s on 8 vCPUs (Intel Xeon).", "the phases, bands and saddle relaxed again in r²SCAN, in our DFT code, with steps from PET-MAD (96 atoms): 1,082 s on 8 vCPUs (Intel Xeon).", "r²SCAN single points in our DFT code, with a search for lower electronic states (96 atoms): 503 s on 8 vCPUs (AMD EPYC).", "the phases, bands and saddle relaxed again in PBEsol, in our DFT code, with steps from PET-MAD (96 atoms): 765 s on 8 vCPUs (Intel Xeon).", "PBEsol single points in our DFT code, with a search for lower electronic states (96 atoms): 245 s on 8 vCPUs (Intel Xeon).", "the phases, bands and saddle relaxed again in LDA, in our DFT code, with steps from PET-MAD (96 atoms): 525 s on 8 vCPUs (AMD EPYC).", "LDA single points in our DFT code, with a search for lower electronic states (96 atoms): 227 s on 8 vCPUs (Intel Xeon).", "HSE06 single points in our DFT code, with a search for lower electronic states (96 atoms): 3,891 s on 16 vCPUs (Intel Xeon).", "r²SCAN+rVV10 single points in our DFT code, with a search for lower electronic states and Berry phases (96 atoms): 785 s on 16 vCPUs (Intel Xeon).", "r²SCAN single points in our DFT code, with a search for lower electronic states and Berry phases (96 atoms): 612 s on 8 vCPUs (AMD EPYC).", "PBEsol single points in our DFT code, with a search for lower electronic states and Berry phases (96 atoms): 193 s on 8 vCPUs (AMD EPYC 9755).", "LDA single points in our DFT code, with a search for lower electronic states and Berry phases (96 atoms): 219 s on 8 vCPUs (Intel Xeon)."]}